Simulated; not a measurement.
{"formula": "SiO2", "space_group": "C2/c", "property": "refractive index and optical absorption", "method": {"name": "r²SCAN by independent particles, moved to HSE06's gap, without excitons, local fields, phonons or spin–orbit coupling", "program": "dft", "known_error": "In our tests on 54 crystals with direct gaps over 1.2 eV, it missed the refractive index measured below the gap by 3% on average, while Abbe numbers were about a quarter too high, and absorption near the edge was often only half the measured."}, "notes": ["The onsets share the error of HSE06's gap. In our tests on 19 crystals other than halides to which it gave over 6 eV, HSE06 missed the measured gap, mostly an edge of absorption, by 0.65 eV on average, and was usually too narrow.", "The remaining notes are on the crystal's structure and ground state.", "A crystal with this formula and space group has been made, but this one began from another, predicted structure, and needn't have the same arrangement of atoms.", "The gap in r²SCAN is typically 20 to 30% too narrow, by our tests."], "caution": "The crystal's structure or ground state is in some doubt; see the notes after the results.", "structure": {"cell": {"a": 10.795, "b": 8.566, "c": 5.103, "beta": 114.13}, "sites": [["Si", "8f", 0.1575, 0.1003, 0.8659], ["O", "4c", 0.25, 0.25, 0], ["O", "4e", 0, 0.8488, 0.25], ["O", "8f", 0.1902, 0.0355, 0.6043]], "relaxed_in": "r²SCAN", "starting_structure": "a calculated one from the Alexandria database"}, "values": {"refractive_index_at_long_wavelengths": 1.39, "electronic_permittivity": 1.93, "refractive_index_at_589_nm": 1.39, "birefringence_at_long_wavelengths": 0.002, "birefringence_at_589_nm": 0.002, "abbe_number": 87, "onset_of_direct_absorption_at_1_per_μm_eV": 9.1, "onset_above_band_gap_eV": 1.66, "onset_of_direct_absorption_at_10_per_μm_eV": 9.53, "direct_absorption_at_589_nm_per_μm": 0, "efficiency_of_an_ideal_solar_cell_0.5_μm_thick_by_direct_absorption_percent": 0.0}, "measured": ["Measured on SiO2 (amorphous): electronic permittivity 2.25.", "Measured on SiO2 (amorphous): electronic permittivity 2.13.", "Measured on SiO2 (phase not stated): electronic permittivity 2.3 (from n squared).", "Measured on SiO2 (quartz, P3121): refractive index 1.55 (visible range).", "Measured on SiO2 (amorphous): refractive index 1.458 (fibre core).", "Measured on SiO2 (quartz, P3121): refractive index 1.544 (at 589 nm, birefringent).", "Measured on SiO2 (quartz, P3121): size of the birefringence 0.009 (amethyst quartz).", "Measured on SiO2 (quartz (amethyst), P3121): size of the birefringence 0.009 (single crystal)."], "ground_state": {"method": "r²SCAN", "program": "dft", "energy_above_hull_meV_per_atom": 19, "magnetic_order": "none"}, "notes_on_the_results": {"notes": ["Every transition is moved up by 1.01 eV, which makes the least direct gap 7.49 eV, as in HSE06. The band gap in HSE06 is 7.43 eV, and without phonons nothing is absorbed between the two.", "The transition across r²SCAN's least direct gap, at Γ, is forbidden or nearly so: its Kane energy 2|p|²/m is under 0.01 eV. The first transition at that point whose mean Kane energy is 1 eV or more lies 1.76 eV higher.", "Direct absorption that is under 1 per μm, but can still matter in a thick piece, begins at the least direct gap of 7.49 eV.", "Some polarisation reaches 1 per μm at 9.03 eV, and at 9.19 eV all of them do, a spread of 0.16 eV. The first polarisation lies at 57° from c and the last along b, 90° apart.", "Up to 14 eV, the mean ε₂, smoothed by 0.1 eV, has a peak of 2.2 at 12.0 eV.", "The remaining notes are on the crystal's structure and ground state.", "The crystal lies 19 meV per atom above another structure of this formula, a measured one (COD 9005017) in space group P3_221."]}, "run_times": {"this_property": ["HSE06 single point with band energies (12 atoms, 30 k-points, bands at 4 k-points): 14 s on 16 vCPUs (Intel Xeon).", "r²SCAN single point with independent-particle optics (12 atoms, 90 k-points, 79 bands, k·p interpolation between the k-points): 22 s on 4 vCPUs (AMD EPYC).", "r²SCAN single point with independent-particle optics (12 atoms, 90 k-points, 1 k-point for the optics, 29 empty bands): 8 s on 4 vCPUs (AMD EPYC).", "Together these used 5.7 vCPU-minutes."]}}